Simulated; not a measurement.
{"formula": "Ag3AsO4", "space_group": "P-43n", "property": "Seebeck coefficient against doping and temperature", "of": {"carriers": "holes"}, "method": {"name": "Boltzmann equation at a constant relaxation time, on r²SCAN's bands with spin–orbit coupling", "program": "The DFT code and BoltzTraP2 26.3.1", "known_error": "In our tests on six undoped semimetals at 300 K, it had the wrong sign in four, and missed the measured coefficients by 9 to 177 μV/K. In later tests with the DFT code on ScAs and WSi₂, whose bands overlap by over 1 eV, it had the right signs, and missed their small coefficients by up to 7 μV/K. In our tests on 18 doped crystals with gaps under 1 eV in r²SCAN, it missed 76 measured coefficients by 24 μV/K in the median, and nine in ten by under 100."}, "notes": ["BoltzTraP2 interpolated the bands from 66 k-points that symmetry leaves distinct, and misses further points near the edges by about 2 meV.", "The undoped values hang on the gap, and the coefficient above all on the assumption that electrons and holes have the same relaxation time.", "Each mass is that of one parabolic band with as many holes and the same conductivity or Seebeck coefficient. Those are of the holes alone, and count the undoped crystal's own among them.", "While one sign of carrier conducts, the coefficient depends on how the relaxation time changes with energy, and not on its length. The second set of values has scattering in proportion to the density of states, which in doped crystals missed measurements by more, nearly always falling short, and sometimes had the wrong sign.", "Doping only moves the Fermi level in the static crystal's bands, which is crude at 10²¹ per cm³. Phonon drag and polarons are left out, and whether the crystal can be so doped or so heated isn't calculated.", "The remaining notes are on the crystal's structure and ground state.", "A real form can lie above another if it is made at high pressure or temperature. DFT can also misrank two forms, as r²SCAN puts rutile above anatase, and hcp Co above bcc.", "r²SCAN puts Cu's and Ag's filled d levels too high, so such a compound's gap is typically 0.8 to 1.5 eV too narrow, and can close."], "caution": "Some of these results are doubtful; see the notes after them.", "values": {"net_doping_per_cm3": [1e+18, 1e+19, 1e+20, 1e+21], "seebeck_coefficient_microvolt_per_K": {"300 K": [-85, 46, 262, 111], "600 K": [-81, -68, 91, 161], "900 K": [-88, -85, -40, 157]}, "seebeck_coefficient_with_scattering_by_density_of_states_microvolt_per_K": {"300 K": [-148, -184, -130, 52], "600 K": [-105, -111, -156, -103], "900 K": [-91, -93, -115, -183]}, "conductivity_over_relaxation_time_1e18_per_ohm_m_s": {"300 K": [0.56, 0.46, 1.5, 13], "600 K": [2.8, 2.6, 2.3, 9.9], "900 K": [6.0, 5.8, 4.8, 8.1]}, "undoped_seebeck_coefficient_microvolt_per_K": {"300 K": -94, "600 K": -82, "900 K": -88}, "undoped_seebeck_coefficient_with_scattering_by_density_of_states_microvolt_per_K": {"300 K": -143, "600 K": -104, "900 K": -91}, "undoped_conductivity_over_relaxation_time_1e18_per_ohm_m_s": {"300 K": 0.59, "600 K": 2.8, "900 K": 6.0}, "undoped_carriers_of_each_sign_per_cm3": {"300 K": 5.3e+18, "600 K": 2.9e+19, "900 K": 6.9e+19}, "fermi_level_below_the_valence_band_top_eV": {"300 K": [-0.09, -0.07, -0.01, 0.08], "600 K": [-0.16, -0.15, -0.09, 0.04], "900 K": [-0.24, -0.23, -0.18, -0.02]}, "conductivity_mass_in_electron_masses": {"300 K": [1.9, 1.9, 1.9, 2.1], "600 K": [2.5, 2.5, 2.6, 2.9], "900 K": [3.5, 3.5, 3.5, 3.9]}, "seebeck_mass_in_electron_masses": {"300 K": [4.0, 4.0, 4.0, 4.1], "600 K": [3.8, 3.8, 3.8, 3.6], "900 K": [3.5, 3.5, 3.5, 3.3]}, "highest_power_factor_over_relaxation_time_1e10_W_per_m_K2_s": {"300 K": 17, "600 K": 26, "900 K": 20}, "doping_at_that_power_factor_per_cm3": {"300 K": 6e+20, "600 K": 1e+21, "900 K": 1e+21}, "seebeck_coefficient_at_that_power_factor_microvolt_per_K": {"300 K": 143, "600 K": 161, "900 K": 157}, "gap_of_these_bands_eV": 0.07}, "structure": {"cell": {"a": 6.139}, "sites": [["Ag", "6c", 0.25, 0.5, 0], ["As", "2a", 0, 0, 0], ["O", "8e", 0.1601, 0.1601, 0.1601]], "relaxed_in": "r²SCAN", "starting_structure": "a calculated one from the Materials Project"}, "ground_state": {"method": "r²SCAN", "program": "dft", "energy_above_hull_meV_per_atom": 9, "magnetic_order": "none"}, "notes_on_the_results": {"notes": ["The undoped crystal's own electrons and holes change the coefficient by 10 μV/K or more up to 10²⁰ per cm³ at 300 K, up to 10²⁰ at 600 K and up to 10²¹ at 900 K, and the second set's often at heavier doping and lower temperature too. Those values, of which some even have their sign reversed, hang on the gap, and on giving electrons and holes the same relaxation time. r²SCAN usually makes a gap too narrow. HSE06 gives these bands a gap of 1.23 eV.", "The bands have a gap of 0.07 eV, against a gap of 0.09 eV without spin–orbit coupling. A narrow gap or an overlap can change much with the method, and these results with it.", "Within 0.3 eV of their top, the valence bands have maxima at M (3 valleys), at Γ (one valley, 0.10 eV lower), at Γ (one valley, shared by 2 bands, 0.14 eV lower) and at X (3 valleys, 0.25 eV lower). Valleys with a barrier of under 15 meV between them count as one.", "The highest power factor is sought among the dopings of 10¹⁷ to 10²¹ per cm³ that give the coefficient the carriers' own sign, and leave the Fermi level within 0.5 eV of the gap. At 600 and 900 K it is still rising at one of those limits.", "The remaining notes are on the crystal's structure and ground state.", "The crystal lies 9 meV per atom above another structure of this formula, one built by analogy with a form of Ag₃VO₄, in space group C2/c."]}, "run_times": {"this_property": ["r²SCAN+SOC single point with band energies, 3 runs (16 atoms, 256 k-points): from 48 s (bands at 8 k-points) to 3.0 min (bands at 75 k-points) on 16 vCPUs, summing to 4.9 min.", "BoltzTraP2, band interpolation and Boltzmann transport (16 atoms, 18 bands, 66 irreducible k-points): 5 s on 4 vCPUs (Intel Xeon).", "BoltzTraP2, band interpolation and search for valleys (16 atoms, 18 bands, 66 irreducible k-points): 2 s on 4 vCPUs (Intel Xeon).", "Together these used 79 vCPU-minutes."]}}